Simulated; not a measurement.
{"formula": "C6H7AuN4", "space_group": "P-1", "property": "refractive index and optical absorption", "method": {"name": "r²SCAN+rVV10 by independent particles, moved to HSE06's gap, without excitons, local fields, phonons or spin–orbit coupling", "program": "dft", "known_error": "In our tests on three crystals of molecules or rare-gas atoms the refractive index was 6 to 9% too high, partly because their relaxed cells are denser than the measured ones."}, "notes": ["Local fields, which are strong in a molecule or a molecular ion, would lower the index most along its bonds, and can halve the birefringence. If p, d or f levels of Au form a band edge, spin–orbit coupling mixes them, which can brighten a weak or forbidden transition, though not one that parity forbids, and can shrink the spread between polarisations.", "The onsets rest on HSE06's gap, which is too narrow in such crystals, and leave out excitons, which lower a real edge and so take back much of that error, or reverse it. In our two tests, that gap lay 0.3 and 0.4 eV above the measured edge of absorption.", "Coordinates of k are in the reciprocal axes of the conventional cell.", "The remaining notes are on the crystal's structure and ground state.", "In a crystal of molecules, the gap in r²SCAN+rVV10 was typically 35 to 45% narrower than by G₀W₀ in our tests."], "caution": "Some of these results are doubtful; see the notes after them.", "structure": {"cell": {"a": 6.76, "b": 6.616, "c": 10.153, "alpha": 100.02, "beta": 95.42, "gamma": 115.97}, "sites": [["Au", "2i", 0.229, 0.0844, 0.4301], ["C", "2i", 0.0021, 0.9247, 0.2606], ["C", "2i", 0.1738, 0.6275, 0.6542], ["C", "2i", 0.1508, 0.6987, 0.9027], ["C", "2i", 0.2874, 0.7341, 0.0209], ["C", "2i", 0.4591, 0.695, 0.8517], ["C", "2i", 0.4734, 0.2572, 0.5915], ["N", "2i", 0.1271, 0.1652, 0.8414], ["N", "2i", 0.2615, 0.6752, 0.7988], ["N", "2i", 0.3768, 0.6346, 0.3172], ["N", "2i", 0.4773, 0.7308, 0.9862], ["H", "2i", -0.0139, 0.6855, 0.8826], ["H", "2i", -0.0076, 0.5233, 0.6369], ["H", "2i", 0.2154, 0.7896, 0.6237], ["H", "2i", 0.2478, 0.5331, 0.5965], ["H", "2i", 0.2653, 0.757, 0.1251], ["H", "2i", 0.3807, 0.2398, 0.9472], ["H", "2i", 0.4218, 0.3239, 0.2062]], "relaxed_in": "r²SCAN+rVV10", "starting_structure": "a measured one from the Crystallography Open Database"}, "values": {"refractive_index_at_long_wavelengths": 1.77, "electronic_permittivity": 3.12, "refractive_index_at_589_nm": 1.81, "refractive_index_at_589_nm_by_polarisation": {"at 12° from b": 1.62, "at 35° from a": 1.79, "at 44° from c": 1.99}, "birefringence_at_long_wavelengths": 0.35, "birefringence_at_589_nm": 0.374, "abbe_number": 28, "onset_of_direct_absorption_at_1_per_μm_eV": 4.76, "onset_above_band_gap_eV": 0.05, "onset_of_direct_absorption_at_10_per_μm_eV": 4.93, "direct_absorption_at_589_nm_per_μm": 0, "efficiency_of_an_ideal_solar_cell_0.5_μm_thick_by_direct_absorption_percent": 0.0}, "ground_state": {"method": "r²SCAN+rVV10", "program": "dft", "energy_above_hull_meV_per_atom": 246, "magnetic_order": "none"}, "notes_on_the_results": {"notes": ["Every transition is moved up by 0.84 eV, which makes the least direct gap 4.76 eV, as in HSE06. The band gap in HSE06 is 4.71 eV, and without phonons nothing is absorbed between the two.", "The transition across r²SCAN+rVV10's least direct gap, at the zone-boundary point k = (0.5, 0, 0), is weak: its Kane energy 2|p|²/m is 0.63 eV, as a mean over polarisations. The first transition at that point whose mean Kane energy is 1 eV or more lies 1.32 eV higher.", "Some polarisation reaches 1 per μm at 4.76 eV, and at 5.11 eV all of them do, a spread of 0.35 eV. The first polarisation lies at 32° from a and the last at 46° from b, 79° apart.", "Up to 12 eV, the mean ε₂, smoothed by 0.1 eV, has 5 peaks, of which the lowest in energy and the most prominent are 2.7 at 5.1 eV, 4.2 at 6.6 eV, 3.5 at 7.7 eV and 2.6 at 10.2 eV.", "Spin–orbit coupling, which is left out, narrows the least direct gap by 0.07 eV, and may move the onsets by as much.", "The remaining notes are on the crystal's structure and ground state.", "Its volume ends 9% smaller than in the measured structure from which it began. The calculation leaves out thermal and zero-point expansion."]}, "run_times": {"this_property": ["HSE06 single point with band energies (36 atoms, 18 k-points, bands at 6 k-points): 33 s on 16 vCPUs (Intel Xeon).", "r²SCAN+rVV10 single point with independent-particle optics (36 atoms, 48 k-points, 163 bands, k·p interpolation between the k-points): 51 s on 16 vCPUs (Intel Xeon).", "r²SCAN+rVV10 single point with independent-particle optics (36 atoms, 48 k-points, 1 k-point for the optics, 57 empty bands): 27 s on 16 vCPUs (Intel Xeon).", "Together these used 30 vCPU-minutes."]}}